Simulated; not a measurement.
{"material": "amorphous SiO₂/largely crystalline HfO₂ with an oxide layer of 75% Sr and 25% Mo", "family": "dipole layers between amorphous silica and largely crystalline hafnia", "design": {"dopant": "Sr", "codopant": "Mo", "share": 25}, "added_cations_1e14_per_cm2": {"Mo": 1.81, "Sr": 5.44}, "method": "Learned potentials made this structure. NEP89 quenched the two films, and PET-MAD relaxed them, and then, with every mass set to 25 u, melted the middle of the stack at 5000 K, held it at 3200 K for 4.5 ps, cooled it to 1400 K in 9 ps and then to 100 K, and relaxed it. r²SCAN at 500 eV (PAW, Γ point, dipole correction) then relaxed it for up to 12 steps, towards 0.12 eV/Å. Atoms tagged 0 stayed where the potentials put them, and those tagged 2 moved as one body. The undoped stacks' and crystalline oxides' values were calculated beforehand in the DFT code, with the same PAW files. A threshold shift is the vacuum step of a blank, which is the same stack with a layer of HfO₂, less this stack's.", "check_against_measurements": "This method missed its check: for six elements, differences between mean shifts were 0.32 V off, where 0.25 was allowed and predicting no change gives 0.44. That supports a large change's direction, and not its size. The other quantities are unchecked. No measured shift was compared for Mo. Measured with Sr alone, in other stacks: the most negative of five caps of unknown dose (Kirsch et al., Applied Physics Letters, 2008), whose shifts were 0.25 to 0.6 V in size (Sivasubramani et al., VLSI Symposium 2007).", "limits": "There is no silicon channel, gate metal or fixed charge, and the layer was put at the interface by hand. The potentials have no explicit long-range electrostatics. PET-MAD's energies favour large dipoles more than r²SCAN's do, so it probably exaggerates differences between layers. The slab's free faces can set its gap. The melt's height is fixed by an assumed volume for each oxide, which the added thickness mostly repeats.", "note": "This is one small glass. Its step scatters from glass to glass by 0.6 to 1.2 V, depending on the layer, so only the mean of many is a prediction. A state's shares are as the DFT code divides it among the atoms, and another division would give other shares.", "zero_of_the_shifts": "The blank only adds HfO₂ to HfO₂, which should shift nothing, yet its vacuum step lies 0.26 ± 0.05 V from that of the stack with no layer, for an unknown cause. So the zero of these shifts is unsure by about that much, and those from the blank were mostly more negative than the measured ones.", "threshold_shift_of_all_cells_V": {"mean": -0.851, "standard_error": 0.081, "cells": 127, "mean_from_the_stack_with_no_layer": -0.588}, "r2SCAN": {"vacuum_step_hafnia_less_silica_eV": 0.094, "slab_gap_eV": 2.679, "highest_filled_state_shares": {"Si": 0.0, "O": 0.94, "Hf": 0.05, "Sr": 0.01, "Mo": 0.0}, "lowest_empty_state_shares": {"Si": 0.0, "O": 0.4, "Hf": 0.03, "Sr": 0.02, "Mo": 0.55}, "threshold_shift_V": -1.361, "largest_force_left_eV_per_angstrom": 0.118, "dopants": {"Mo": {"effective_coordination_number": 4.42, "oxygen_bond_angstrom": 1.823, "share_of_its_oxygens_on_Si": 0.0, "share_of_its_oxygens_on_Hf": 0.56}, "Sr": {"effective_coordination_number": 5.56, "oxygen_bond_angstrom": 2.528, "share_of_its_oxygens_on_Si": 0.29, "share_of_its_oxygens_on_Hf": 0.57}}, "Si_O_Si_bridges": 46, "oxygens_on_one_Si": 4, "O_O_bonds": 0}, "structure_from_the_learned_potentials": {"cell_angstrom": [10.5, 10.5, 29.0], "elements": "Si O Si O O O O O O Si O O Si O O O Si O O O Si O O O Si O O O O O Si O Si Si Si Si Si Si O O O O O Si Si O O O Si O O Si O Si Si O O Si O Si O O O O Si O O O O O Si O O O O Hf O O O O Hf O O Hf O Hf Hf O O O O O Hf O Hf O Hf O Hf Hf Hf O Hf O Hf O Hf O Hf O O Hf O O Hf O Hf O O O O O O Hf Hf Hf Hf O O O O Hf O O O O O O O O O Hf O O O O O Sr O Sr O O Sr Sr Mo O O O O Sr O Sr O Mo", "tags": "11010110011110111000000011111010111100011100100100101001100110111001000112222112122212121111211211121212221122211211221112111221122222221111221211111111111111111111", "positions_angstrom": [[9.538, 4.24, 12.701], [1.5, 5.915, 15.511], [9.562, 9.841, 6.308], [10.49, 8.084, 11.867], [8.583, 8.67, 5.7], [9.644, 4.388, 14.288], [2.603, 2.012, 11.821], [3.155, 3.699, 7.863], [9.185, 4.072, 5.603], [3.967, 5.289, 12.55], [3.089, 0.332, 9.832], [9.655, 10.393, 11.07], [7.224, 8.048, 9.57], [2.905, 9.26, 7.596], [3.446, 8.314, 9.94], [0.262, 3.314, 12.055], [2.587, 9.423, 9.172], [1.441, 1.63, 7.299], [7.373, 2.01, 5.783], [2.531, 6.176, 7.313], [7.741, 3.559, 6.234], [5.068, 5.57, 7.593], [2.299, 7.861, 5.372], [6.284, 1.317, 8.054], [2.991, 0.492, 11.459], [1.478, 3.145, 9.69], [8.39, 7.347, 10.441], [4.068, 6.814, 11.975], [7.245, 0.232, 12.136], [8.574, 0.166, 7.325], [5.828, 0.692, 12.785], [7.752, 3.458, 7.89], [4.3, 7.059, 10.378], [7.082, 2.438, 8.974], [6.486, 3.537, 11.668], [8.108, 0.211, 10.747], [7.122, 0.737, 6.798], [2.515, 6.272, 5.695], [0.587, 4.054, 7.319], [1.734, 10.065, 11.96], [6.262, 3.33, 10.067], [3.68, 5.718, 9.683], [2.121, 0.061, 5.395], [1.067, 1.28, 5.73], [9.138, 7.137, 11.893], [4.037, 5.784, 5.218], [10.129, 0.573, 5.395], [1.027, 9.215, 9.608], [3.575, 5.255, 8.147], [0.416, 9.106, 6.82], [5.778, 2.306, 12.489], [7.108, 8.424, 6.399], [9.727, 5.634, 11.885], [5.492, 5.781, 6.032], [1.964, 9.177, 6.27], [7.292, 9.627, 9.887], [4.071, 5.366, 14.167], [1.657, 3.068, 8.035], [7.347, 8.009, 7.958], [1.713, 3.288, 11.324], [5.846, 7.334, 10.042], [6.373, 9.893, 6.24], [5.479, 4.718, 12.159], [2.687, 4.499, 11.923], [0.466, 9.431, 11.13], [0.985, 2.749, 5.021], [1.237, 5.369, 5.147], [8.105, 1.618, 9.941], [6.233, 7.219, 5.766], [6.572, 4.59, 5.706], [0.334, 4.105, 5.718], [2.538, 10.429, 15.353], [10.397, 6.166, 17.799], [2.235, 8.14, 22.159], [0.472, 3.207, 23.974], [3.984, 7.027, 22.445], [5.729, 5.62, 21.96], [0.633, 6.782, 20.243], [3.915, 9.572, 20.091], [7.488, 0.4, 23.911], [3.987, 7.912, 18.746], [3.98, 3.211, 23.972], [0.478, 0.398, 23.917], [3.977, 1.776, 22.447], [7.606, 1.552, 20.343], [0.484, 7.024, 22.452], [9.253, 2.683, 19.645], [7.476, 3.21, 23.97], [5.535, 9.181, 18.27], [9.06, 3.532, 17.699], [4.285, 7.58, 16.217], [0.657, 9.444, 19.898], [9.226, 4.359, 23.547], [7.902, 5.869, 17.901], [5.631, 0.231, 19.728], [2.222, 0.363, 21.962], [9.285, 5.808, 19.608], [3.871, 1.63, 20.249], [3.953, 2.933, 18.453], [2.226, 4.359, 23.547], [0.716, 7.879, 18.423], [5.728, 2.891, 22.152], [3.28, 5.87, 16.11], [3.976, 5.65, 23.913], [0.474, 1.773, 22.445], [3.99, 8.459, 23.974], [9.209, 10.146, 19.953], [2.219, 1.16, 17.923], [5.729, 4.36, 23.541], [7.483, 8.459, 23.972], [5.734, 8.143, 22.15], [6.067, 5.243, 19.907], [0.373, 1.531, 20.36], [9.227, 5.619, 21.966], [2.171, 5.23, 19.85], [7.469, 8.512, 16.401], [9.237, 9.612, 23.543], [9.237, 8.141, 22.158], [5.575, 6.634, 18.518], [9.222, 8.24, 18.871], [7.477, 6.785, 20.325], [0.488, 8.456, 23.979], [9.25, 0.875, 18.425], [2.239, 0.205, 19.846], [7.217, 7.948, 18.315], [7.479, 1.775, 22.441], [5.736, 9.609, 23.542], [7.874, 4.245, 20.01], [3.739, 6.837, 20.393], [5.731, 0.367, 21.96], [7.475, 5.652, 23.919], [7.484, 7.026, 22.446], [3.98, 0.4, 23.915], [2.225, 2.887, 22.162], [9.232, 0.366, 21.955], [2.22, 5.615, 21.964], [4.173, 4.357, 19.891], [2.396, 9.176, 18.033], [5.988, 3.887, 18.192], [5.192, 1.28, 18.04], [0.478, 5.648, 23.924], [2.235, 9.609, 23.547], [7.307, 9.502, 19.827], [9.226, 2.894, 22.154], [7.207, 2.572, 16.197], [0.052, 4.275, 19.965], [4.43, 0.097, 12.145], [0.69, 3.808, 16.508], [6.847, 5.081, 15.647], [6.235, 7.223, 14.548], [3.764, 3.9, 16.574], [2.1, 3.684, 18.603], [4.774, 10.03, 16.238], [5.288, 3.18, 14.805], [1.385, 0.1, 16.616], [0.267, 1.298, 15.96], [8.292, 7.396, 13.235], [2.53, 6.477, 18.158], [8.006, 3.702, 12.198], [9.73, 6.716, 15.313], [0.231, 9.149, 16.657], [8.417, 0.371, 16.219], [5.874, 0.505, 14.369], [7.398, 4.14, 17.082]]}, "structure_after_r2SCAN": {"cell_angstrom": [10.5, 10.5, 29.0], "elements": "Si O Si O O O O O O Si O O Si O O O Si O O O Si O O O Si O O O O O Si O Si Si Si Si Si Si O O O O O Si Si O O O Si O O Si O Si Si O O Si O Si O O O O Si O O O O O Si O O O O Hf O O O O Hf O O Hf O Hf Hf O O O O O Hf O Hf O Hf O Hf Hf Hf O Hf O Hf O Hf O Hf O O Hf O O Hf O Hf O O O O O O Hf Hf Hf Hf O O O O Hf O O O O O O O O O Hf O O O O O Sr O Sr O O Sr Sr Mo O O O O Sr O Sr O Mo", "tags": "11010110011110111000000011111010111100011100100100101001100110111001000112222112122212121111211211121212221122211211221112111221122222221111221211111111111111111111", "positions_angstrom": [[9.364, 4.165, 12.545], [1.054, 5.783, 15.038], [9.562, 9.841, 6.308], [10.353, 8.077, 11.824], [8.583, 8.67, 5.7], [9.314, 4.178, 14.124], [2.482, 1.995, 11.813], [3.155, 3.699, 7.863], [9.185, 4.072, 5.603], [3.786, 5.235, 12.394], [2.938, 0.37, 9.758], [9.642, 10.436, 11.058], [7.204, 8.037, 9.559], [2.905, 9.26, 7.596], [3.392, 8.358, 9.948], [0.099, 3.228, 11.936], [2.505, 9.422, 9.152], [1.441, 1.63, 7.299], [7.373, 2.01, 5.783], [2.531, 6.176, 7.313], [7.741, 3.559, 6.234], [5.068, 5.57, 7.593], [2.299, 7.861, 5.372], [6.284, 1.317, 8.054], [2.89, 0.495, 11.387], [1.399, 3.079, 9.644], [8.377, 7.236, 10.299], [3.948, 6.815, 11.955], [7.195, 0.3, 12.083], [8.574, 0.166, 7.325], [5.734, 0.698, 12.663], [7.752, 3.458, 7.89], [4.249, 7.103, 10.377], [7.057, 2.442, 8.957], [6.315, 3.54, 11.555], [8.099, 0.24, 10.726], [7.122, 0.737, 6.798], [2.515, 6.272, 5.695], [0.587, 4.054, 7.319], [1.687, 10.012, 11.894], [6.091, 3.252, 9.966], [3.667, 5.757, 9.663], [2.121, 0.061, 5.395], [1.067, 1.28, 5.73], [9.038, 7.074, 11.792], [4.037, 5.784, 5.218], [10.129, 0.573, 5.395], [0.948, 9.162, 9.568], [3.575, 5.255, 8.147], [0.416, 9.106, 6.82], [5.662, 2.322, 12.436], [7.108, 8.424, 6.399], [9.703, 5.603, 11.857], [5.492, 5.781, 6.032], [1.964, 9.177, 6.27], [7.328, 9.607, 9.892], [3.831, 5.175, 13.988], [1.657, 3.068, 8.035], [7.347, 8.009, 7.958], [1.567, 3.239, 11.264], [5.793, 7.413, 10.063], [6.373, 9.893, 6.24], [5.298, 4.731, 11.946], [2.496, 4.505, 11.74], [0.395, 9.398, 11.098], [0.985, 2.749, 5.021], [1.237, 5.369, 5.147], [8.095, 1.637, 9.907], [6.233, 7.219, 5.766], [6.572, 4.59, 5.706], [0.334, 4.105, 5.718], [2.048, 10.22, 14.915], [9.928, 5.968, 17.426], [1.665, 7.931, 21.701], [-0.098, 2.998, 23.516], [3.414, 6.817, 21.987], [5.16, 5.411, 21.502], [0.07, 6.598, 19.824], [3.376, 9.398, 19.646], [6.918, 0.191, 23.453], [3.452, 7.751, 18.321], [3.41, 3.002, 23.514], [-0.091, 0.189, 23.458], [3.408, 1.566, 21.989], [7.054, 1.355, 19.867], [-0.086, 6.815, 21.994], [8.731, 2.471, 19.178], [6.906, 3.0, 23.512], [5.008, 9.026, 17.836], [8.688, 3.407, 17.295], [3.781, 7.424, 15.848], [0.128, 9.242, 19.495], [8.657, 4.15, 23.089], [7.415, 5.755, 17.428], [5.097, 0.06, 19.274], [1.653, 0.154, 21.504], [8.75, 5.604, 19.165], [3.307, 1.439, 19.799], [3.38, 2.76, 18.067], [1.656, 4.149, 23.089], [0.191, 7.719, 18.027], [5.158, 2.682, 21.694], [2.756, 5.722, 15.781], [3.407, 5.441, 23.455], [-0.096, 1.564, 21.987], [3.421, 8.25, 23.516], [8.67, 9.954, 19.505], [1.612, 0.963, 17.451], [5.159, 4.151, 23.083], [6.914, 8.25, 23.514], [5.165, 7.934, 21.692], [5.472, 5.064, 19.44], [-0.186, 1.308, 19.898], [8.657, 5.41, 21.508], [1.582, 5.029, 19.427], [6.953, 8.31, 15.999], [8.667, 9.402, 23.085], [8.668, 7.932, 21.7], [5.04, 6.474, 18.085], [8.693, 8.088, 18.412], [6.934, 6.568, 19.864], [-0.081, 8.247, 23.521], [8.72, 0.665, 17.957], [1.688, 0.014, 19.397], [6.682, 7.78, 17.917], [6.91, 1.566, 21.983], [5.167, 9.399, 23.084], [7.282, 4.024, 19.393], [3.195, 6.648, 19.941], [5.162, 0.158, 21.502], [6.905, 5.443, 23.461], [6.914, 6.817, 21.988], [3.411, 0.191, 23.457], [1.655, 2.678, 21.704], [8.663, 0.157, 21.497], [1.651, 5.406, 21.506], [3.598, 4.18, 19.479], [1.858, 8.998, 17.608], [5.347, 3.796, 17.666], [4.59, 1.115, 17.576], [-0.092, 5.439, 23.466], [1.666, 9.4, 23.089], [6.759, 9.308, 19.422], [8.656, 2.684, 21.696], [6.779, 2.318, 16.03], [-0.509, 4.08, 19.592], [4.371, 0.112, 11.957], [0.301, 3.521, 16.064], [6.523, 4.758, 15.227], [5.855, 6.945, 14.282], [3.052, 3.689, 16.18], [1.513, 3.44, 18.256], [4.25, 9.808, 15.801], [4.801, 2.916, 14.755], [0.852, -0.126, 16.147], [-0.263, 1.038, 15.431], [8.033, 7.313, 13.01], [2.003, 6.29, 17.736], [7.863, 3.747, 11.917], [9.272, 6.542, 15.106], [-0.268, 8.894, 16.198], [7.909, 0.129, 15.72], [5.681, 0.409, 14.217], [6.972, 3.948, 16.774]]}, "run_times": ["melt and quench of 2 cells with the learned potential PET-MAD, 64 runs (164 atoms): 2,013 to 4,847 s each on 4 vCPUs (AMD EPYC, Intel Xeon).", "r²SCAN relaxation, 128 runs (164 atoms): 104 to 1,006 s each on 16 vCPUs (AMD EPYC, Intel Xeon).", "HSE06 single point, 4 runs (164 atoms): 482 to 941 s each on 16 vCPUs (AMD EPYC, Intel Xeon)."]}